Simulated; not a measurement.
{"formula": "Rb3Bi3NpS8", "space_group": "R-3m", "property": "effective masses", "method": {"name": "r²SCAN+rVV10 without spin–orbit coupling or phonons, as the bare bands' conductivity masses, averaged over each edge's carriers at 300 K", "program": "The DFT code and BoltzTraP2 26.3.1", "known_error": "We have no test on magnets or on bands as narrow as its electrons', whose masses depend strongly on the functional, and whose real carriers often hop as small polarons."}, "notes": ["A carrier's mass is the harmonic mean over directions.", "The distance to the next band is the least at one k-point, among the states within 0.1 eV of the edge.", "The masses are averaged over magnetic domains.", "The moments are held in their order, which a real crystal may have lost at 300 K. Another order, even of nearly the same energy, can halve or double a heavy mass.", "Values are capped at 50 mₑ. A heavier mass is only rough, and the interpolation's noise can make it far too light.", "In reality an actinide's 5f bands are much changed by spin–orbit coupling and by correlation, which are left out, so the figures for any edge that is made of them are only a rough guide.", "The remaining notes are on the crystal's structure and ground state.", "A partly filled 5f shell has several states in r²SCAN, and a calculation can end in one that is up to 0.1 eV per atom above the lowest, with another gap and another ranking of the magnetic orders.", "The ground state's moments on neptunium are the spins alone, without the orbital moments that spin–orbit coupling brings. The real moments on neptunium, and their order, may be quite different, or they may vanish.", "r²SCAN puts the filled 5f levels of neptunium too high and the empty ones too low, so the real gap may be much wider than r²SCAN's.", "With spin–orbit coupling a gap in r²SCAN+rVV10 is usually too narrow, so it needn't be nearer the real one than the gap without.", "r²SCAN+rVV10 can choose the wrong magnetic order, or give one to a crystal that really has none."], "caution": "Some of these results are doubtful; see the notes after them.", "structure": {"cell": {"a": 8.164, "c": 23.319}, "sites": [["Rb", "9d", 0.5, 0, 0.5], ["Bi", "9e", 0.5, 0, 0], ["Np", "3a", 0, 0, 0], ["S", "6c", 0, 0, 0.2659], ["S", "18h", 0.1599, 0.8401, 0.0642]], "relaxed_in": "r²SCAN+rVV10", "starting_structure": "a calculated one from the Alexandria database"}, "values": {"electron_mass_mₑ": 13, "electron_masses_by_direction_mₑ": {"in the ab plane": 9.1, "along c": "over 50"}, "electron_density_of_states_mass_mₑ": 12, "effective_density_of_conduction_states_at_300_K_per_cm3": 1.1e+21, "distance_to_the_next_conduction_band_of_its_spin_eV": 0.0, "hole_mass_mₑ": 1.7, "hole_masses_by_direction_mₑ": {"in the ab plane": 1.2, "along c": 7.9}, "hole_density_of_states_mass_mₑ": 1.8, "effective_density_of_valence_states_at_300_K_per_cm3": 6e+19, "distance_to_the_next_valence_band_of_its_spin_eV": 0.21}, "ground_state": {"method": "r²SCAN+rVV10", "program": "dft", "energy_above_hull_meV_per_atom": 0, "magnetic_order": "antiferromagnetic", "kind_of_order_is_decided_in_this_method": false}, "notes_on_the_results": {"notes": ["Electrons: 9.05 mₑ in the ab plane and 63 along c, with a harmonic mean of 12.7. Their density-of-states mass, with all bands and valleys, is 12.3 mₑ. At the edge's own wavevector, the next band of its spin lies 0.07 eV higher. Among the states within 0.1 eV of the edge, that vertical distance falls to zero.", "HSE06 puts a band edge in another valley, so the masses may differ from these.", "The magnetic cell is twice as large as the crystal's primitive cell. That folds the bands, so the next band can be the same one, brought from another wavevector.", "The remaining notes are on the crystal's structure and ground state.", "The magnetic order is undecided, since the orders that were compared may have ended in different structures or states.", "The ground state's band edges weren't searched for again with spin–orbit coupling, so its gap with that may be too wide."]}, "run_times": {"this_property": ["r²SCAN+rVV10 single point with band energies, 7 runs (30 atoms, 54 k-points, spin-polarised): from 2.5 min (bands at 22 k-points) to 13 min (bands at 145 k-points) on 16 vCPUs (AMD EPYC), summing to 44 min.", "BoltzTraP2, band interpolation and Boltzmann transport (30 atoms, 16 bands, 414 irreducible k-points): 9 s on 4 vCPUs (AMD EPYC).", "Together these used 12 vCPU-hours."]}}